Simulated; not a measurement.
{"formula": "Ca4YS5", "space_group": "I4/mmm", "property": "surface energy and work function", "of": {"face": "(1 0 1)", "terminations": ["half a plane of Ca, with S at 0.40 Å, Ca at 0.79 Å, S at 1.19 Å, Ca at 1.58 Å, S at 1.97 Å and Ca at 2.37 Å beneath it as cut", "half a plane of Ca, with S at 0.40 Å and Y at 0.79 Å beneath it as cut"]}, "method": {"name": "r²SCAN on a slab", "program": "dft", "known_error": "In our r²SCAN tests, work functions were 0.2 eV too low on average and up to 0.7 (37 faces of 16 crystals), and five elements' mean surface energies within 21% of measurement; compounds' are untested."}, "notes": ["The surface stress is rough: in our test on one face of a metal, it went from 0.8 to 1.9 N/m with the mesh and the thickness.", "The cut leaves half of one plane on each side, and a face that ends in a whole plane can have very different values.", "The cut breaks 15.8 Ca–S (2.82 to 2.88 Å) and 3.5 Y–S (2.82 Å) bonds per nm², for the two new faces together.", "The slab's two sides differ, so its energy and stress are their means, and any pair of numbers is in the order of the terminations.", "The slab is bare and stoichiometric. A learned potential (PET-OMat) chose its cut and starting positions, from which r²SCAN relaxed it, with its middle held. A reconstruction may have been missed, and no other thickness was tried."], "structure": {"cell": {"a": 3.989, "c": 28.32}, "sites": [["Ca", "4e", 0, 0, 0.1997], ["Ca", "4e", 0, 0, 0.4003], ["Y", "2a", 0, 0, 0], ["S", "2b", 0, 0, 0.5], ["S", "4e", 0, 0, 0.0981], ["S", "4e", 0, 0, 0.3004]], "relaxed_in": "r²SCAN", "starting_structure": "a calculated one from the Alexandria database", "slab": {"atoms": 60, "thickness_A": 11.8, "surface_cell": {"a": 7.98, "b": 14.44, "gamma": 97.9}}}, "values": {"mean_surface_energy_J_per_m2": 1.14, "work_function_eV": [2.78, 2.85], "mean_tensile_surface_stress_averaged_over_directions_N_per_m": 0.0, "outer_atoms_move_out_from_slab_middle_A": [{"Ca": -0.2}, {"Ca": -0.2}]}, "ground_state": {"method": "r²SCAN", "program": "dft", "energy_above_hull_meV_per_atom": 10, "magnetic_order": "none"}, "notes_on_the_results": {"notes": ["Another cut of this face gives 1.1 J/m², as the mean of its two sides.", "Another cut of this face gives 1.11 J/m²."]}, "run_times": {"this_property": ["The learned potential PET-OMat, first guess at the structure, which DFT may not use (10 atoms): 10 s on 4 vCPUs (Intel Xeon).", "The learned potential PET-OMat, screening and relaxations of candidate slabs, 3 runs (at most 112 atoms): from 41 s (1 face) to 3.4 min (14 faces) on 16 vCPUs (AMD EPYC), summing to 5.2 min.", "r²SCAN relaxation in a fixed cell, 5 runs (cell with vacuum): from 6 s (10 atoms, 100 k-points, 4 steps) to 2.5 min (60 atoms, 15 k-points, 5 steps) on 16 vCPUs, summing to 7.0 min.", "r²SCAN single point (10 atoms, 196 k-points, cell with vacuum): 22 s on 4 vCPUs (Intel Xeon).", "r²SCAN single point, 8 runs: from 16 s (10 atoms, 952 k-points) to 4.2 min (60 atoms, 28 k-points, cell with vacuum) on 16 vCPUs, summing to 9.3 min.", "Together these used 5.8 vCPU-hours.", "These runs were for 5 cuts of its faces together."]}}